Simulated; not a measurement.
{"formula": "CsAuI2Br2", "space_group": "P2_1/c", "property": "spin–orbit splittings at the band edges", "method": {"name": "r²SCAN with spin–orbit coupling", "program": "dft", "known_error": "In our tests on 11 semiconductors with no atom heavier than tellurium, r²SCAN's split-off energies were typically 5% under the measured ones (in Carrier and Wei, arXiv:cond-mat/0403409), while its gaps are usually too narrow, and its spin splittings have had only one test against measurement (Sakano et al., arXiv:1205.3005)."}, "notes": ["The bands, and so the gap, were made self-consistent with spin–orbit coupling, with no atom moved.", "The crystal has an inversion, which with time reversal keeps every level twofold, so no band's spins are split.", "Coordinates of k are in the reciprocal axes of the conventional cell.", "The remaining notes are on the crystal's structure and ground state.", "In our tests on compounds of Rh, Ir, Pd, Pt or Au with oxygen or a halogen, the gap in r²SCAN+rVV10 was typically 30 to 50% narrower than HSE06's, which may itself be too wide.", "With spin–orbit coupling a gap in r²SCAN+rVV10 is usually too narrow, so it needn't be nearer the real one than the gap without."], "structure": {"cell": {"a": 7.645, "b": 6.5, "c": 10.535, "beta": 119.97}, "sites": [["Cs", "2a", 0, 0, 0], ["Au", "2d", 0.5, 0, 0.5], ["I", "4e", 0.4482, 0.1845, 0.8231], ["Br", "4e", 0.1312, 0.524, 0.8876]], "relaxed_in": "r²SCAN+rVV10", "starting_structure": "a calculated one, made by putting other elements into a structure from the Materials Project or the Crystallography Open Database and relaxing it with the learned potential PET-OMat"}, "values": {"r²SCAN_gap_without_the_coupling_eV": 1.12, "r²SCAN_gap_with_the_coupling_eV": 0.98, "valence_top_at": "near k = (0.17, 0.38, 0.33)", "conduction_bottom_at": "Γ", "valence_spin_splitting_meV": 0, "valence_spin_splitting_coefficient_α_eV_Å": 0, "conduction_spin_splitting_meV": 0, "conduction_spin_splitting_coefficient_α_eV_Å": 0}, "ground_state": {"method": "r²SCAN+rVV10", "program": "dft", "energy_above_hull_meV_per_atom": 7, "magnetic_order": "none"}, "notes_on_the_results": {"notes": ["Without the coupling, neither edge is a threefold level that lies clear of the other bands, so no split-off energy is given."]}, "run_times": {"this_property": ["r²SCAN single point, 2 runs (12 atoms): 12 s (24 k-points) and 33 s (80 k-points) on 4 vCPUs (Intel Xeon).", "r²SCAN single point with band energies (12 atoms, 24 k-points, bands at 76 k-points): 9 s on 16 vCPUs (AMD EPYC).", "r²SCAN single point with band energies, 2 runs (12 atoms, 24 k-points): 34 s (bands at 30 k-points) and 38 s (bands at 29 k-points) on 4 vCPUs (Intel Xeon).", "r²SCAN+SOC single point with band energies (12 atoms, 24 k-points, with a search for the band edges over many further k-points): 12 s on 16 vCPUs (AMD EPYC).", "Together these used 13 vCPU-minutes."]}}